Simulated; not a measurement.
{"formula": "K3Au3As2", "space_group": "R-3m", "property": "effective masses", "method": {"name": "r²SCAN+rVV10 without spin–orbit coupling or phonons, as the bare bands' conductivity masses, averaged over each edge's carriers at 300 K", "program": "The DFT code and BoltzTraP2 26.3.1", "known_error": "In our tests against HSE06 with spin–orbit coupling, r²SCAN's mean masses were 8% off for the electrons of 12 semiconductors and 13% off for the holes of nine, which were mostly too light."}, "notes": ["A carrier's mass is the harmonic mean over directions.", "The distance to the next band is the least at one k-point, among the states within 0.1 eV of the edge.", "Spin–orbit coupling on its heavy atoms can change the masses markedly.", "Spin–orbit coupling splits a degenerate valence top, and can make the holes' density-of-states mass lighter.", "Coordinates of k are in the reciprocal axes of the conventional cell.", "The remaining notes are on the crystal's structure and ground state.", "With spin–orbit coupling a gap in r²SCAN+rVV10 is usually too narrow, so it needn't be nearer the real one than the gap without."], "caution": "The crystal's structure or ground state is in some doubt; see the notes after the results.", "values": {"electron_mass_mₑ": 0.24, "electron_masses_by_direction_mₑ": {"in the ab plane": 0.16, "along c": 2.2}, "electron_density_of_states_mass_mₑ": 0.37, "effective_density_of_conduction_states_at_300_K_per_cm3": 5.6e+18, "conduction_bottom_at": "zone-boundary point k = (0, 0, 1.5)", "distance_to_the_next_conduction_band_eV": 0.81, "hole_mass_mₑ": 0.61, "hole_masses_by_direction_mₑ": {"in the ab plane": 0.44, "along c": 2.5}, "hole_density_of_states_mass_mₑ": 1.2, "effective_density_of_valence_states_at_300_K_per_cm3": 3.3e+19, "valence_top_at": "zone-boundary point k = (0, 0, 1.5)", "distance_to_the_next_valence_band_eV": 0.0}, "structure": {"cell": {"a": 6.05, "c": 20.251}, "sites": [["K", "3a", 0, 0, 0], ["K", "6c", 0, 0, 0.4154], ["Au", "9d", 0.5, 0, 0.5], ["As", "6c", 0, 0, 0.2559]], "relaxed_in": "r²SCAN+rVV10", "starting_structure": "a calculated one, made by putting other elements into a structure from the Materials Project or the Crystallography Open Database and relaxing it with the learned potential PET-OMat"}, "ground_state": {"method": "r²SCAN+rVV10", "program": "dft", "energy_above_hull_meV_per_atom": 0, "magnetic_order": "none"}, "notes_on_the_results": {"notes": ["Two bands meet at the valence top, to within 5 meV.", "The remaining notes are on the crystal's structure and ground state.", "At its size, the gap in r²SCAN+rVV10 is typically 20 to 40% too narrow, by our tests, and can be under half the real one."]}, "run_times": {"this_property": ["r²SCAN+rVV10 single point with band energies (8 atoms, 50 k-points, bands at 32 k-points): 8 s on 4 vCPUs (AMD EPYC).", "r²SCAN+rVV10 single point with band energies, 5 runs (8 atoms, 50 k-points): from 8 s (bands at 141 k-points) to 12 s (bands at 320 k-points) on 16 vCPUs, summing to 49 s.", "BoltzTraP2, band interpolation and Boltzmann transport (8 atoms, 3 bands, 576 irreducible k-points): 13 s on 4 vCPUs (Intel Xeon).", "Together these used 14 vCPU-minutes."]}}